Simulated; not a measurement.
{"formula": "Y2MgAg", "space_group": "Fm-3m", "property": "Bader charges", "method": {"name": "r²SCAN, with Bader's analysis of the density", "program": "our DFT code", "known_error": "In our tests on over 100 crystals, our DFT code's and VASP's mean charges of an element differed by 0.01 e in the median, and by about 0.3 e at most, in perchlorates, where our DFT code's match a calculation with all the electrons."}, "notes": ["A Bader charge is not an oxidation state: in a salt it's usually smaller, and in an alloy it also counts how the atoms share the space.", "Our own script averages the atoms' charges, and gives any maximum of the density on a bond between two like atoms of a non-metal or metalloid to those atoms.", "Electrons between the atoms, as in an electride, count as an atom's unless the density has a maximum there."], "caution": "The crystal's structure or ground state is in some doubt; see the notes after the results.", "structure": {"cell": {"a": 7.431}, "sites": [["Y", "8c", 0.25, 0.25, 0.25], ["Mg", "4a", 0, 0, 0], ["Ag", "4b", 0.5, 0.5, 0.5]], "relaxed_in": "r²SCAN", "starting_structure": "a calculated one from the Alexandria database"}, "values": {"mean_charges_e": {"Y": 1.34, "Mg": -0.5, "Ag": -2.18}, "mean_basin_volumes_Å3": {"Y": 20.1, "Mg": 25.0, "Ag": 37.4}}, "ground_state": {"method": "r²SCAN", "program": "our DFT code", "energy_above_hull_meV_per_atom": 62, "magnetic_order": "none"}, "notes_on_the_results": {"notes": ["The remaining notes are on the crystal's structure and ground state.", "Another structure of this formula, one from Alexandria in space group P4/mmm, lies 48 meV per atom below the crystal."]}, "run_times": {"this_property": ["Our DFT code, r²SCAN single point with Bader charges (4 atoms, 13×13×13 k-mesh): 8 s on 4 vCPUs (Intel Xeon)."]}}